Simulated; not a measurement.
{"formula": "Sc2MgZn", "space_group": "P4/mmm", "property": "electric field gradients and quadrupole couplings", "method": {"name": "r²SCAN", "program": "dft", "known_error": "In our tests on 74 crystals, 83 quadrupole couplings of various elements lay typically 10% from the measured ones, and within 25% four times in five, though small ones can be far off."}, "notes": ["The gradients are for atoms at rest. Vzz is the tensor's principal value of largest size. A coupling is the size of eQVzz/h, for the isotope's tabulated quadrupole moment Q (Stone, IAEA, INDC(NDS)-0833, 2021)."], "caution": "Some of these results are doubtful; see the notes after them.", "structure": {"cell": {"a": 3.384, "c": 7.31}, "sites": [["Sc", "2g", 0, 0, 0.2805], ["Mg", "1c", 0.5, 0.5, 0], ["Zn", "1d", 0.5, 0.5, 0.5]], "relaxed_in": "r²SCAN", "starting_structure": "a calculated one from the Alexandria database"}, "values": {"sites": {"Sc": {"Vzz_1e21_V_per_m2": 0.23, "asymmetry": 0.0, "Vzz_axis": "along c (towards a neighbouring Sc)", "isotope": "45Sc", "quadrupole_coupling_size_MHz": 1.2, "highest_NQR_line_MHz": 0.257}, "Mg": {"Vzz_1e21_V_per_m2": -0.11, "asymmetry": 0.0, "isotope": "25Mg", "quadrupole_coupling_size_MHz": 0.524, "highest_NQR_line_MHz": 0.157}, "Zn": {"Vzz_1e21_V_per_m2": 0.0}}}, "ground_state": {"method": "r²SCAN", "program": "dft", "energy_above_hull_meV_per_atom": 11, "magnetic_order": "none"}, "notes_on_the_results": {"notes": ["At Zn, Vzz is under 0.005 in size, and is counted as zero.", "At Mg, a coarser mesh of k-points may change the gradient by up to a quarter, or by 0.04 × 10²¹ V/m² where it is small.", "The remaining notes are on the crystal's structure and ground state.", "Learned potentials relaxed some other structures of this formula and put them higher, and DFT didn't calculate them, so one may still be lower."]}, "run_times": {"this_property": ["r²SCAN single point with electric field gradients (4 atoms, 11,638 k-points): 13 s on 16 vCPUs (AMD EPYC).", "r²SCAN single point with electric field gradients (4 atoms, 4,624 k-points): 19 s on 4 vCPUs (AMD EPYC).", "Together these used 4.7 vCPU-minutes."]}}